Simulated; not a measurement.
{"film": "amorphous InGaZnO₄ of low density (5.24 g/cm³)", "defect": "one added H", "method": "Plane-wave PAW DFT in VASP 6.6.1, with the potentials In_d, Ga_d_GW, Zn, O and H, at 450 eV, in a periodic amorphous cell of about 72 metal atoms, made self-consistent at the one k-point (¼, ¼, ¼). Each run begins with a rough one in PBEsol, which in a charged cell gives a BRMIX warning, as it starts from neutral atoms. Every run is a single point at a structure that r²SCAN relaxed in our DFT code, in a cell that a learned potential had quenched. A defect's structure is a minimum from a search about one site. It needn't be the lowest there, nor its charge the stable one. The cell has one defect for about 100 O, and a uniform background cancels any charge. Its O are matched to the perfect film's by the least movement, which also names any vacant site, and a distance from the defect is from the nearest of that site and its H. r²SCAN and LAK are meta-GGAs, and HSE06 is a screened hybrid. A quadrupole coupling, as NMR sees it, is C_Q = eQV_zz/h, where V_zz is the largest principal value in size of the electric field gradient at the nucleus, with the atoms at rest and no spin. η is that tensor's asymmetry, from 0 to 1, and near 1 the sign of C_Q means little. Q is 2.85783 for ²H, −25.58 for ¹⁷O, 772 for ¹¹⁵In, 107 for ⁷¹Ga and 122 for ⁶⁷Zn, in mb (Pyykkö, Mol. Phys. 116, 1328, 2018), the last good to 8%. The cores are frozen, so their polarisation is left out. The atoms described are any H, any hydroxyl's O, the nearest metal to any H on metal and, where electrons are trapped, the nearby metal or pair of metals whose spheres gain most s electrons in r²SCAN. Beside an H, those must also match the metals that hold the electrons in our DFT code. If that leaves no O or no metal, the most changed one is added, which is that within 4 Å whose 1s level the defect moves most, up or down. In, Ga and Zn count as bonded to O within 2.65, 2.35 and 2.5 Å, and to H within 2.45, 2.2 and 2.25, and H to O within 1.3.", "film's_making": "The film is modelled by 8 cubic, periodic and stoichiometric cells of 168 atoms, with no surface and no hydrogen of their own. A learned potential cooled each from a melt, at 10 K/ps from 1,900 to 700 K, in a swollen box that it then released, which left it less dense, with wider voids. r²SCAN relaxed the cells to zero pressure, though a cube keeps a shear stress of about 1 GPa, and aged them: it put a vacancy (neutral, and +2) or a proton at each O, or a hydride beside each metal atom, relaxed, undid that and relaxed again, and kept any form that was over 0.04 eV lower with no O–O or metal–metal bond. A wider search can still find lower ones. A sputtered or ALD film isn't made so, and its structure may differ.", "known_errors": "Against PySCF's r²SCAN with all electrons in 11 small molecules, the gradients at In, Ga and Zn were on average 10 to 12% too small with the usual potentials, and 2 to 4% with semicore ones, which free the next s and p shells. With either they were about 4% too small at O, and 3% too large at H. In four cells of amorphous InGaZnO₄, semicore potentials raised In's by 10%, Ga's by 9% and Zn's by 4%. No value here is corrected for that. In five defects' cells with the usual potentials, a cutoff of 600 eV or four k-points moved an element's in r²SCAN by under 1% on average. No larger cell was tried, and no second code has repeated a film.", "lab_check": "Against seven measured couplings of Zn, Ga and O in crystalline oxides and hydroxides, r²SCAN's median miss was 20%, which misses our bar of 15%, LAK's 20% and HSE06's 18%. r²SCAN's were 20 to 26% too small at three Ga, 43% at the one Zn, and up to 17% too large at three O. With semicore potentials, which we tried afterwards, its median miss was 18%. We found none at In or H, or in a film.", "series": "Quadrupole couplings: added H atoms in amorphous InGaZnO₄ of low density (5.24 g/cm³)", "cell": {"name": "cell 1, site 128", "atoms_with_no_defect": "In24 Ga24 Zn24 O96", "side_Å": 13.43, "film's_density_g/cm³": 5.24}, "charge": "−1", "hydrogen_is": "a hydroxyl", "atoms_within_4_Å_of_the_defect_or_described_below,_by_their_numbers_in_this_cell,_xyz_in_Å": "H 168: 0.00 0.00 0.00; O 126: 0.44 0.84 -0.31; O 97: -1.17 -1.03 0.61; Ga 46: 1.49 0.74 -1.82; In 21: -0.92 2.41 0.38; O 132: 1.73 -2.06 0.45; Zn 67: -2.43 0.14 1.37; O 148: -1.24 1.48 2.14; In 12: -0.08 -2.48 1.66; O 88: -2.63 1.50 -0.62; In 22: -2.33 -1.87 -0.89; O 128: 1.91 -0.88 -2.54; O 143: 0.46 -1.18 3.31; O 152: -2.35 -0.73 -2.61; O 104: -0.85 -3.35 -1.06; O 153: 0.61 1.53 -3.24; Zn 70: 2.43 -2.32 -1.45; O 98: 3.05 1.58 -1.37; Zn 63: -0.47 0.61 3.65; O 124: -0.10 3.58 -1.07; Ga 26: -2.72 1.07 -2.43; Ga 41: 3.34 -1.75 1.23; In 3: -2.27 -4.36 2.32", "about_this_form": ["Its H is bonded as at charge +1, and metals nearby trap the two further electrons. Except in Ga-rich films with no In, such forms nearly always lie over their site's form at +1 in HSE06, even with the Fermi level at the conduction edge."], "nuclei": [{"nucleus": "²H of atom 168", "is": "a hydroxyl's H", "neighbours_(and_how_many_O_each_metal_has)": "nearest O at 0.992 and 1.68 Å; its O has Ga at 1.85 Å (4 O), In at 2.18 Å (5 O)", "C_Q_MHz": {"r²SCAN": 0.211, "LAK": 0.209, "HSE06": 0.211}, "η": {"r²SCAN": 0.1, "LAK": 0.11, "HSE06": 0.1}}, {"nucleus": "¹⁷O of atom 126", "is": "a hydroxyl's O", "neighbours_(and_how_many_O_each_metal_has)": "Ga at 1.85 Å (4 O), In at 2.18 Å (5 O); H at 0.992 Å", "from_the_defect_Å": 0.99, "in_the_perfect_film": "Ga at 1.83 Å (4 O), In at 2.09 Å (5 O), In at 2.13 Å (5 O)", "moved_from_there_Å": 0.16, "in_the_perfect_film_in_r²SCAN": {"C_Q_MHz": 4.71, "η": 0.34}, "C_Q_MHz": {"r²SCAN": 6.37, "LAK": 6.08, "HSE06": 6.55}, "η": {"r²SCAN": 0.55, "LAK": 0.63, "HSE06": 0.53}}, {"nucleus": "¹¹⁵In of atom 3", "is": "a metal with a share of the trapped electrons", "neighbours": "O at 2.08, 2.12 and 2.15 Å; nearest metal In at 2.96 Å", "from_the_defect_Å": 5.43, "in_the_perfect_film": "O at 2.00, 2.06, 2.10, 2.28 and 2.33 Å; nearest metal Ga at 2.89 Å", "moved_from_there_Å": 1.69, "s_electrons_gained_in_r²SCAN": 0.12, "in_the_perfect_film_in_r²SCAN": {"C_Q_MHz": 350, "η": 0.49}, "C_Q_MHz": {"r²SCAN": -256, "LAK": -265, "HSE06": -273}, "η": {"r²SCAN": 0.32, "LAK": 0.3, "HSE06": 0.3}}, {"nucleus": "¹¹⁵In of atom 12", "is": "a metal with a share of the trapped electrons", "neighbours": "O at 2.09, 2.17, 2.23 and 2.46 Å; nearest metal In at 2.96 Å", "from_the_defect_Å": 2.99, "in_the_perfect_film": "O at 2.04, 2.09, 2.10, 2.10 and 2.42 Å; nearest metal Zn at 3.04 Å", "moved_from_there_Å": 1.89, "s_electrons_gained_in_r²SCAN": 0.07, "in_the_perfect_film_in_r²SCAN": {"C_Q_MHz": 213, "η": 0.2}, "C_Q_MHz": {"r²SCAN": -153, "LAK": -162, "HSE06": -167}, "η": {"r²SCAN": 0.69, "LAK": 0.63, "HSE06": 0.63}}], "other_atoms_within_4_Å": {"columns": "the atom (and its neighbours), its distance from the defect in Å, C_Q in MHz in the perfect film in r²SCAN, the same here in r²SCAN, LAK and HSE06, and η here in r²SCAN", "rows": ["O 97 (In2Zn) 1.68 3.05 3.33 3.15 3.45 0.67", "Ga 46 (4 O) 2.47 12.2 9.2 9.1 9.5 0.32", "In 21 (5 O) 2.60 -239 -365 -363 -388 0.67", "O 132 (InGaZn) 2.73 5.23 5.94 5.59 6.14 0.33", "Zn 67 (4 O, was 3 O) 2.79 46.6 46.8 47.3 47.3 0.52", "O 148 (InZn2, was In2Zn2) 2.89 -3.23 4.94 4.67 5.13 0.90", "O 88 (InGaZn2, was InGaZn) 3.09 3.74 3.68 3.44 3.88 0.89", "In 22 (5 O) 3.12 200 -110 -109 -118 0.78", "O 128 (GaZn2) 3.30 4.76 4.83 4.36 5.05 0.14", "O 143 (InGaZn) 3.55 5.52 5.96 5.44 6.18 0.17", "O 152 (InGaZn) 3.59 5.07 5.03 4.51 5.31 0.60", "O 104 (In2Ga) 3.62 4.24 4.41 3.99 4.70 0.80", "O 153 (InGa2) 3.63 5.49 5.30 4.92 5.53 0.47", "Zn 70 (4 O) 3.65 -18.9 -17.9 -18.0 -18.4 0.30", "O 98 (Ga2Zn) 3.70 5.13 5.08 4.64 5.29 0.65", "Zn 63 (4 O) 3.73 25.3 20.3 20.8 20.9 0.83", "O 124 (In2Ga) 3.74 4.47 4.25 3.87 4.51 0.41", "Ga 26 (4 O) 3.80 14.1 14.2 14.2 14.9 0.43", "Ga 41 (4 O) 3.96 13.3 -14.2 -14.2 -14.9 0.46"]}, "run_times": ["r²SCAN ground state, with core levels and field gradients, in VASP, 2 runs (168 to 169 atoms): 548 to 1,159 s each on 16 vCPUs (AMD EPYC, Intel Xeon).", "LAK ground state, with core levels and field gradients, in VASP (169 atoms): 1,113 s on 16 vCPUs (Intel Xeon).", "HSE06 ground state, with core levels and field gradients, in VASP (169 atoms): 3,752 s on 16 vCPUs (AMD EPYC)."]}